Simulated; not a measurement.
{"formula": "BaCaGaGeN", "space_group": "P2_1/m", "property": "orbital make-up of the electronic states", "method": {"name": "r²SCAN, with Löwdin's projections of the states", "program": "our DFT code", "known_error": "In our tests on 61 crystals, our DFT code and VASP agreed within 0.05 eV on a centre and 1 point on a share nine times in ten, but another choice of orbitals often changes a share by 10 to 60% of itself, and typically moves a centre by 0.1 eV, or by 0.3 for an early metal's d and 0.7 for a metal's p."}, "notes": ["Our DFT code projects the states on free atoms' orbitals, made orthogonal by Löwdin's method, and our own script averages over energy, so counts and shares are approximate.", "A shell's centre is the mean energy of the middle 80% of its filled states, over all its element's atoms, and its marks are the means around their 10% and 90% points. Its count includes its share of the bonds, so a formally empty shell has one too.", "What a shell has below the lowest energy that is counted, as in the 2s bands of N, O and F, is left out, so its count can be short.", "Energies are from the Fermi level, and states are counted down to −12 eV, or −17 for Ba 5p, Ga 4s and Ge 4s. A shell may have gaps between its marks, so its centre is a mean and needn't be a level. Weight in a distant band can pull a mark far out, and the centre too.", "Densities of states are of both spins, and are converged to about 5%, except beside narrow peaks and in dips. Those at the Fermi level are averaged over about 0.1 eV, so beside a steep edge they take in its tail.", "The rest of the states lies in shells that aren't named, such as most elements' outer s, or in no orbital, as between the atoms. Most metals' empty p shells aren't projected on, so their neighbours' counts and shares take in part of that weight.", "The empty d shells of Ba and Ca are projected on for the shares, and not for the counts.", "The d shells of Ba and Ca are wide enough to take in part of the neighbours' states, so their weight at the Fermi level can be too high.", "These states are calculated without spin–orbit coupling, which would split Ba 5p."], "caution": "The crystal's structure or ground state is in some doubt; see the notes after the results.", "values": {"filled_shells": {"Ba 5p": {"electrons_per_atom": 5.9, "centre_eV": -13.51, "lower_mark_eV": -14.5, "upper_mark_eV": -12.4}, "Ga 4s": {"electrons_per_atom": 1.1, "centre_eV": -7.16, "lower_mark_eV": -13.0, "upper_mark_eV": -4.2}, "Ga 4p": {"electrons_per_atom": 1.8, "centre_eV": -3.63, "lower_mark_eV": -8.8, "upper_mark_eV": -1.1}, "Ge 4s": {"electrons_per_atom": 1.5, "centre_eV": -8.08, "lower_mark_eV": -9.5, "upper_mark_eV": -3.8}, "Ge 4p": {"electrons_per_atom": 3.6, "centre_eV": -1.87, "lower_mark_eV": -4.8, "upper_mark_eV": -0.8}, "N 2p": {"electrons_per_atom": 4.5, "centre_eV": -2.61, "lower_mark_eV": -4.3, "upper_mark_eV": -1.3}}, "states_at_the_fermi_level_per_eV_per_atom": 0.016, "mean_states_per_eV_per_atom_in_ranges_from_the_fermi_level": {"−1.5 to 0 eV": 0.43, "−0.3 to 0 eV": 0.03, "0 to 0.3 eV": 0.055, "0 to 1.5 eV": 0.26}, "shares_at_the_fermi_level_percent": {"Ba 5d": 35, "Ga 4p": 26, "Ge 4p": 17, "Ca 3d": 10, "N 2p": 9, "the rest": 4}, "states_at_the_fermi_level_per_eV_per_atom_of_its_element": {"Ba 5d": 0.029, "Ca 3d": 0.008, "Ga 4s": 0.0, "Ga 4p": 0.021, "Ge 4s": 0.0, "Ge 4p": 0.014, "N 2p": 0.007}}, "structure": {"cell": {"a": 6.963, "b": 4.037, "c": 8.703, "beta": 108.2}, "sites": [["Ba", "2e", 0.2128, 0.25, 0.4625], ["Ca", "2e", 0.1743, 0.25, 0.8783], ["Ga", "2e", 0.5385, 0.25, 0.2136], ["Ge", "2e", 0.6725, 0.25, 0.8224], ["N", "2e", 0.8237, 0.25, 0.3041]], "relaxed_in": "r²SCAN", "starting_structure": "a calculated one from the Open Quantum Materials Database"}, "ground_state": {"method": "r²SCAN", "program": "our DFT code", "energy_above_hull_meV_per_atom": 61, "magnetic_order": "none"}, "notes_on_the_results": {"notes": ["Within 1.5 eV of the Fermi level the density of states, per eV and atom and averaged over about 0.1 eV, is highest (0.84) at −1.15 eV. It stays above half of that from −1.83 to −0.73 eV, which reaches beyond those 1.5 eV. Within 1.5 eV of the Fermi level it is lowest (0.010) at −0.05 eV.", "The remaining notes are on the crystal's structure and ground state.", "The ground state's bands, in r²SCAN, touch or overlap only slightly, and that functional can close a real gap."]}, "run_times": {"this_property": ["Our DFT code, r²SCAN single point with density of states, 2 runs (10 atoms, 140 k-points, 1,280-point k-mesh for the density of states): 36 to 40 s each on 16 vCPUs (AMD EPYC).", "Of these, the runs added for the analysis of the shells (methods run: r²SCAN) used 11 vCPU-minutes.", "Of these, the runs added for the analysis of the Fermi level (methods run: r²SCAN) used 9.6 vCPU-minutes.", "A calculation may also rest on runs that weren't added for it."]}}